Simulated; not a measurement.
{"formula": "Hf4Mn3Co", "space_group": "P2/m", "property": "magnetic ground state among collinear orders", "method": {"name": "r²SCAN", "program": "dft", "known_error": "On metals of V to Ni other than oxides and halides in our tests, it told rightly whether a magnet has a net moment or is an antiferromagnet in 82 of 96, made strong magnets' net moments 14% too large on average, and gave moments to 13 of 22 that have no magnetic order. Its competing phases and elements may have used any of our builds. Put on one zero, their energies agreed within 0.13 meV per atom in nine of ten, but about one magnetic run in fifty ended in another state."}, "notes": ["The moments are spins alone, and a site's is that within a sphere whose radius is about 0.4 of its atom's shortest bond.", "A label such as Hf3 counts that element's sites, in the structure's order.", "The values with spin–orbit coupling rest on a further run, with no atom moved and the spins started along c. All the others leave it out.", "r²SCAN puts the magnetic metals Cr, Fe and Co too low in energy beside many of their compounds, so one that has been made can seem unstable, most of all where that element is among its competing phases.", "Plain r²SCAN's moments in the antiferromagnetic metals that we tested were about right where the measured ones are large, but 1 to 2 μB too high where those are about 2 μB or less. Plain r²SCAN also gives moments, small or large, to many metals that have no magnetic order.", "r²SCAN's large moments on Mn made several metals' volumes over 5% too large in our tests."], "caution": "Some of these results are doubtful; see the notes after them.", "values": {"magnetic_order": "antiferromagnetic", "kind_of_order_is_decided_in_this_method": false, "net_moment_μB_per_formula_unit": 0.0, "site_moments_μB": {"Hf3": [0.17, -0.17], "Mn1": [3.41, -3.41], "Mn2": [3.25, -3.25], "Co": [1.49, -1.49]}, "with_spin_orbit": {"sizes_of_spin_moments_μB": {"Hf": {"from": 0.0, "to": 0.17}, "Mn": {"from": 3.25, "to": 3.42}, "Co": 1.49}}, "without_it_on_the_same_k_points": {"sizes_of_spin_moments_μB": {"Hf": {"from": 0.0, "to": 0.17}, "Mn": {"from": 3.25, "to": 3.42}, "Co": 1.49}}, "list_of_orders": [{"order": "parallel spins", "energy_meV_per_magnetic_atom": 0}, {"order": "the ground state's order (spins opposed in none of the Mn1–Mn1 pairs at 3.21 Å, half of the Mn1–Mn2 pairs at 3.21 Å, all of the Mn2–Mn2 pairs at 4.49 Å and all of the Co–Mn1 pairs at 4.63 Å)", "energy_meV_per_magnetic_atom": 45}, {"order": "spins opposed in half of the Mn1–Mn1 pairs at 3.21 Å, none of the Mn1–Mn2 pairs at 3.21 Å, none of the Mn2–Mn2 pairs at 4.49 Å and none of the Co–Mn1 pairs at 4.63 Å", "energy_meV_per_magnetic_atom": 46}, {"order": "spins opposed in all of the Mn1–Mn1 pairs at 3.21 Å, none of the Mn1–Mn2 pairs at 3.21 Å, none of the Mn2–Mn2 pairs at 4.49 Å and none of the Co–Mn1 pairs at 4.63 Å", "energy_meV_per_magnetic_atom": 53}, {"order": "Co opposed to Mn (spins opposed in none of the Mn1–Mn1 pairs at 3.21 Å, none of the Mn1–Mn2 pairs at 3.21 Å, none of the Mn2–Mn2 pairs at 4.49 Å and all of the Co–Mn1 pairs at 4.63 Å)", "energy_meV_per_magnetic_atom": 93}]}, "structure": {"cell": {"a": 4.752, "b": 3.116, "c": 9.403, "beta": 96.22}, "sites": [["Hf", "1a", 0, 0, 0], ["Hf", "1c", 0, 0, 0.5], ["Hf", "2m", 0.4595, 0, 0.2617], ["Mn", "1e", 0.5, 0.5, 0], ["Mn", "2n", 0.0715, 0.5, 0.7599], ["Co", "1h", 0.5, 0.5, 0.5]], "relaxed_in": "r²SCAN", "starting_structure": "a calculated one from the Alexandria database"}, "ground_state": {"method": "r²SCAN", "program": "dft", "energy_above_hull_meV_per_atom": 111}, "notes_on_the_results": {"notes": ["By their coarse meshes of k-points, the list's energies can be several meV off.", "The crystal's relaxation began in space group Pmmm with 8 atoms in the primitive cell, and didn't keep that symmetry.", "The magnetic order is undecided, since the lowest states are too close to rank with confidence. One of them has a net moment of 7.2 μB per formula unit, and the values are for another. Spins are parallel out to 3.12 Å, and opposed in all of the Co–Mn2 pairs at 3.35 Å and in none at 3.45 Å. The spins form alternating (1 0 −2) layers, 3.5 Å apart.", "This is the lowest state found from 23 collinear starts. The list's distances and energies, per Mn or Co atom, are from rougher runs with fewer k-points, on the structure relaxed from parallel spins. With the two compared states relaxed and with the full k-points, this state lies 3.9 meV per Mn or Co atom below parallel spins. The list leaves out further states, from +89 up.", "This order ends lower than in the list, after a relaxation that strains the crystal by up to 7.7% and shifts atoms by up to 0.33 Å."]}}